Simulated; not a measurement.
{"formula": "CsGd2Ag3Se5", "space_group": "Cmcm", "property": "effective masses", "method": {"name": "r²SCAN+rVV10 without spin–orbit coupling or phonons, as the bare bands' conductivity masses, averaged over each edge's carriers at 300 K", "program": "The DFT code and BoltzTraP2 26.3.1", "known_error": "We have no test on magnets, whose masses depend strongly on the functional."}, "notes": ["A carrier's mass is the harmonic mean over directions.", "The distance to the next band is the least at one k-point, among the states within 0.1 eV of the edge.", "Spin–orbit coupling on its heavy atoms can change the masses markedly.", "The moments are held in their order, which a real crystal may have lost at 300 K. Another order, even of nearly the same energy, can halve or double a heavy mass.", "The remaining notes are on the crystal's structure and ground state.", "The gap in r²SCAN+rVV10 is typically 20 to 30% too narrow, by our tests.", "r²SCAN+rVV10 can choose the wrong magnetic order, or give one to a crystal that really has none."], "values": {"electron_mass_mₑ": 0.3, "electron_masses_by_direction_mₑ": {"along b": 0.26, "along a": 0.31, "along c": 0.35}, "electron_density_of_states_mass_mₑ": 0.28, "effective_density_of_conduction_states_at_300_K_per_cm3": 3.7e+18, "distance_to_the_next_conduction_band_of_its_spin_eV": 0.28, "hole_mass_mₑ": 0.61, "hole_masses_by_direction_mₑ": {"along a": 0.28, "along c": 1.1, "along b": 2.1}, "hole_density_of_states_mass_mₑ": 0.78, "effective_density_of_valence_states_at_300_K_per_cm3": 1.7e+19, "distance_to_the_next_valence_band_of_its_spin_eV": 0.03}, "structure": {"cell": {"a": 4.292, "b": 15.385, "c": 17.515}, "sites": [["Cs", "4c", 0, 0.0611, 0.25], ["Ag", "4c", 0, 0.3437, 0.25], ["Ag", "8f", 0, 0.4174, 0.5396], ["Gd", "8f", 0, 0.1929, 0.5952], ["Se", "4c", 0, 0.7468, 0.25], ["Se", "8f", 0, 0.1797, 0.07], ["Se", "8f", 0, 0.4326, 0.1171]], "relaxed_in": "r²SCAN+rVV10", "starting_structure": "a measured one from the Crystallography Open Database"}, "ground_state": {"method": "r²SCAN+rVV10", "program": "dft", "energy_above_hull_meV_per_atom": 0, "magnetic_order": "antiferromagnetic"}, "notes_on_the_results": {"notes": ["The magnetic cell is twice as large as the crystal's primitive cell. That folds the bands, so the next band can be the same one, brought from another wavevector."]}, "run_times": {"this_property": ["r²SCAN+rVV10 single point with band energies, 9 runs (44 atoms, 48 k-points, spin-polarised): from 2.5 min (bands at 20 k-points) to 9.8 min (bands at 160 k-points) on 16 vCPUs (AMD EPYC), summing to 63 min.", "BoltzTraP2, band interpolation and Boltzmann transport (44 atoms, 40 bands, 445 irreducible k-points): 16 s on 4 vCPUs (AMD EPYC).", "Together these used 17 vCPU-hours."]}}